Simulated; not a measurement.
{"formula": "BaTeO3", "space_group": "Pnma", "property": "orbital make-up of the electronic states", "method": {"name": "r²SCAN, with Löwdin's projections of the states", "program": "our DFT code", "known_error": "In our tests on 61 crystals, our DFT code and VASP agreed within 0.05 eV on a centre and 1 point on a share nine times in ten, but another choice of orbitals often changes a share by 10 to 60% of itself, and typically moves a centre by 0.1 eV, or by 0.3 for an early metal's d and 0.7 for a metal's p."}, "notes": ["Our DFT code projects the states on free atoms' orbitals, made orthogonal by Löwdin's method, and our own script averages over energy, so counts and shares are approximate.", "A shell's centre is the mean energy of the middle 80% of its filled states, over all its element's atoms, and its marks are the means around their 10% and 90% points. Its count includes its share of the bonds, so a formally empty shell has one too.", "What a shell has below the lowest energy that is counted, as in the 2s bands of N, O and F, is left out, so its count can be short.", "Energies are from the valence-band top, and states are counted down to −12 eV, or −17 for Ba 5p and Te 5s. A shell may have gaps between its marks, so its centre is a mean and needn't be a level. Weight in a distant band can pull a mark far out, and the centre too.", "The shares of the highest filled and the lowest empty state are means over any states that are degenerate with them. Those within 0.3 eV can differ, since a flatter band nearby can outweigh that state.", "The rest of the states lies in shells that aren't named, such as most elements' outer s, or in no orbital, as between the atoms. Most metals' empty p shells aren't projected on, so their neighbours' counts and shares take in part of that weight.", "The empty d shell of Ba is projected on for the shares, and not for the counts.", "The d shell of Ba is wide enough to take in part of the neighbours' states, so its weight in the filled states can be too high.", "These states are calculated without spin–orbit coupling, which would split Ba 5p and Te 5p.", "The remaining notes are on the crystal's structure and ground state.", "The gap in r²SCAN is typically 20 to 30% too narrow, by our tests."], "values": {"filled_shells": {"Ba 5p": {"electrons_per_atom": 5.9, "centre_eV": -10.66, "lower_mark_eV": -11.2, "upper_mark_eV": -9.5}, "Te 5s": {"electrons_per_atom": 1.3, "centre_eV": -7.92, "lower_mark_eV": -9.8, "upper_mark_eV": -0.8}, "Te 5p": {"electrons_per_atom": 2.0, "centre_eV": -3.88, "lower_mark_eV": -5.5, "upper_mark_eV": -1.4}, "O 2p": {"electrons_per_atom": 5.1, "centre_eV": -2.1, "lower_mark_eV": -5.0, "upper_mark_eV": -0.8}}, "shares_within_0.3_eV_of_the_valence_band_top_percent": {"O 2p": 72, "Te 5p": 11, "Te 5s": 10, "Ba 5d": 3, "the rest": 4}, "shares_within_0.3_eV_of_the_conduction_band_bottom_percent": {"Te 5p": 44, "O 2p": 26, "Ba 5d": 13, "Te 5s": 1, "the rest": 17}, "shares_of_the_highest_filled_state_percent": {"O 2p": 72, "Te 5p": 11, "Te 5s": 10, "Ba 5d": 2, "the rest": 5}, "shares_of_the_lowest_empty_state_percent": {"Te 5p": 41, "O 2p": 26, "Ba 5d": 16, "Te 5s": 1, "the rest": 16}}, "structure": {"cell": {"a": 14.916, "b": 6.149, "c": 12.374}, "sites": [["Ba", "4c", 0.0062, 0.25, 0.1382], ["Ba", "4c", 0.1937, 0.25, 0.8567], ["Ba", "4c", 0.485, 0.25, 0.8722], ["Te", "4c", 0.1612, 0.25, 0.3865], ["Te", "4c", 0.3147, 0.25, 0.1508], ["Te", "4c", 0.361, 0.25, 0.5958], ["O", "4c", 0.0417, 0.25, 0.4248], ["O", "4c", 0.3433, 0.25, 0.0043], ["O", "4c", 0.4761, 0.25, 0.6543], ["O", "8d", 0.1171, 0.52, -0.0007], ["O", "8d", 0.1168, 0.5238, 0.7112], ["O", "8d", 0.1566, 0.0185, 0.2884]], "relaxed_in": "r²SCAN", "starting_structure": "a measured one from the Crystallography Open Database"}, "ground_state": {"method": "r²SCAN", "program": "our DFT code", "energy_above_hull_meV_per_atom": 0, "magnetic_order": "none"}, "notes_on_the_results": {"notes": ["The highest energy at which Ba 5p holds most of the states is −10.19 eV, and the next band begins 0.75 eV above that."]}, "run_times": {"this_property": ["Our DFT code, r²SCAN single point with density of states, 2 runs (60 atoms, 36 k-points, 180-point k-mesh for the density of states): 5.2 to 5.3 min each on 16 vCPUs (AMD EPYC).", "Of these, the runs added for the analysis of the shells (methods run: r²SCAN) used 83 vCPU-minutes.", "Of these, the runs added for the analysis of the band edges (methods run: r²SCAN) used 85 vCPU-minutes.", "A calculation may also rest on runs that weren't added for it."]}}